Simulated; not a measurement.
{"formula": "Sm2Ti2O5S2", "space_group": "I4/mmm", "property": "point defect", "of": {"defect": "Tm on Sm's site"}, "method": {"name": "r²SCAN supercell at one k-point, searched from several starting structures in PBEsol, corrected for its size, and set against HSE06's band edges, with the 4f electrons of Tm held in the core, as many as Tm³⁺ has", "program": "VASP 6.6.1, with our DFT code for the band edges and the permittivity, and pydefect 0.10.1 for the correction", "known_error": "This sort of defect wasn't checked systematically, but donors' levels deeper than 0.1 eV were 0.4 eV from measured ones on average, and anion vacancies' 0.6 eV; any level at which the 4f shell of Tm gains or loses an electron is missing, and so is any charge that needs one, and localised holes were up to 0.8 eV too deep; formation energies were 0.5 eV off for Schottky and Frenkel pairs, nearly all in halides, and a like calculation of neutral oxygen vacancies was 0.8 eV off."}, "notes": ["Charges from +2 to −2 were calculated, in a supercell of 99 atoms whose images lie 11.4 Å apart. There, at one mean-value k-point, away from Γ, VASP relaxed 16 defect structures with PBEsol, and then, with r²SCAN, the best at each charge that the defect held. A relaxation stops, often at its first step in the second functional, once it is predicted to gain under 4 meV more in the first or 8 meV in the second, and that gain is counted. One that runs out of steps may have up to 50 meV left. The size correction (after Kumagai and Oba) uses a static permittivity of 24 to 59 by axis.", "Aligned by the mean electrostatic potential, HSE06's valence-band top lies 0.36 eV below r²SCAN's, and its conduction-band bottom 0.46 eV above r²SCAN's, whose gap is 1.15 eV with the supercell's settings. The 4f electrons of Sm are held in the core, so any band edge, level or trapping that they would bring is left out. Unless it is said below, a deep level stays put while those edges move, so its depth changes by that edge's shift.", "The competing phases have Sm only as trivalent, so a real phase with another valence could raise the defect's least cost.", "The 4f electrons of Tm are held in the core, so any band edge, level or trapping that they would bring is left out.", "The remaining notes are on the crystal's structure and ground state.", "Sm is calculated as trivalent, with its 4f electrons held in the core, so their moment and levels are left out. Its PAW file is pslibrary's, regenerated with an added f projector that was set by agreement with VASP.", "Sm's empty 4f level may really lie below the conduction band, and narrow the gap.", "The gap in r²SCAN is typically 20 to 30% too narrow, by our tests."], "caution": "Some of these results are doubtful; see the notes after them.", "values": {"host_band_gap_eV": 1.98, "stable_charges": [1, 0], "transition_levels": [{"charges": "+1/0", "above_valence_band_eV": 0.1, "below_conduction_band_eV": 1.87}], "formation_energy_with_fermi_level_at_valence_band_top_eV": {"+1": -0.05, "0": 0.05}, "formation_energy_with_fermi_level_in_mid_gap_eV": 0.05, "growth_for_these_energies": {"favours_the_defect": "most", "chemical_potentials_from_elements_at_0_K_eV": {"Tm": -4.8, "Sm": -4.7}, "in_equilibrium_with": ["solid Tm₂Ti₂O₅S₂ (structure by analogy)"]}, "unpaired_electrons_outside_4f_shells": {"+1": 1, "0": 0}}, "structure": {"cell": {"a": 3.816, "c": 23.136}, "sites": [["Sm", "4e", 0, 0, 0.3344], ["Ti", "4e", 0, 0, 0.0776], ["O", "2a", 0, 0, 0], ["O", "8g", 0, 0.5, 0.0972], ["S", "4e", 0, 0, 0.2038]], "relaxed_in": "r²SCAN", "starting_structure": "a measured one from the Crystallography Open Database"}, "ground_state": {"method": "r²SCAN", "program": "our DFT code", "energy_above_hull_meV_per_atom": 0, "magnetic_order_without_4f_moments": "none"}, "notes_on_the_results": {"notes": ["At the level (+1/0) the hole is localised on a pair of S that were 3.41 Å apart, though it is at the point of spreading. Its energy is taken from the orbital that it empties, in the distorted cell with that orbital filled, since r²SCAN would spread it out, and moves with the valence-band top from r²SCAN to HSE06. In our tests holes that spread this far over their neighbours came out 0.2 to 0.3 eV too deep in a cell of the usual size.", "At a charge of 0, it has 4 O at 2.36 Å and 5 S at 2.82 to 3.13 Å, where Sm had 4 O at 2.48 Å and 5 S at 2.84 to 3.02 Å. At a charge of +1 the defect has the localised hole. It is shared by two S, which close from 3.41 to 3.01 Å and hold 29% and 27% of its orbital.", "These further numbers aren't settled. The distortion that traps the hole costs 0.69 eV, so that its light would peak at 1.19 eV.", "With the Fermi level at the valence-band top, the formation energy is 2.93 eV at a charge of +2. By these runs that charge is never stable, and in a larger cell the defect may not keep it.", "O₂ is taken as no richer than at 1000 K and 1 bar, and all else is at 0 K. With the Fermi level less than 0.05 eV above the valence-band top its energy is below zero, so it would form until it had pushed the Fermi level back.", "At a charge of +1 the hole is no deeper than so loose a carrier can come out too deep, so it may not be localised at all. The level (+1/0) lies so near the valence-band top that the charge +1 may not be stable. An electron that might trap itself beside it wasn't sought. Only the nearest neighbours are listed, so longer bonds may be left out."]}, "run_times": {"this_property": ["Our DFT code, r²SCAN single point (11 atoms, 49 k-points): 6 s on 4 vCPUs (AMD EPYC).", "Our DFT code, HSE06 single point with band energies (11 atoms, 147 k-points, bands at 1 k-point): 1.9 min on 16 vCPUs (AMD EPYC).", "Our DFT code, r²SCAN single point with band energies (11 atoms, 144 k-points, bands at 4 k-points): 11 s on 4 vCPUs (AMD EPYC).", "Our DFT code, r²SCAN DFPT Γ-point phonons, permittivity and Born charges with their ground state (11 atoms, 128 k-points, 512-point k-mesh for the field's response in a reduced basis, 1,536-point k-mesh for the sum of the electric susceptibility): 7.8 min on 16 vCPUs (AMD EPYC).", "pydefect, finite-size charge corrections, 18 runs: 2 to 4 s each on 4 vCPUs (Intel Xeon), summing to 41 s.", "Its runs, timed or not, include those on the perfect crystal, and any on an element, but not those behind its hull of competing phases."]}}